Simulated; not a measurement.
{"formula": "HfS2", "space_group": "R-3m", "property": "Seebeck coefficient against doping and temperature", "of": {"carriers": "electrons"}, "method": {"name": "Boltzmann equation at a constant relaxation time, on r²SCAN's bands with spin–orbit coupling and without rVV10", "program": "The DFT code and BoltzTraP2 26.3.1", "known_error": "In our only tests with gaps over 1 eV in r²SCAN, on three oxides and TiCoSb, whose gaps reach 2.2 eV, it fell short of all 14 measured coefficients, typically by a third. Our checks add no k-points between the lines that a note describes, so a value can occasionally be off by several times what they show, above all where many bands cross near an edge, as in a supercell."}, "notes": ["Each mass is that of one parabolic band with as many electrons and the same conductivity or Seebeck coefficient.", "The values without an axis are for grains of all orientations side by side.", "While one sign of carrier conducts, the coefficient depends on how the relaxation time changes with energy, and not on its length. The second set of values has scattering in proportion to the density of states, which in doped crystals missed measurements by more, nearly always falling short, and sometimes had the wrong sign.", "Doping only moves the Fermi level in the static crystal's bands, which is crude at 10²¹ per cm³. Phonon drag and polarons are left out, and whether the crystal can be so doped or so heated isn't calculated.", "The remaining notes are on the crystal's structure and ground state.", "The gap in r²SCAN+rVV10 is typically 20 to 30% too narrow, by our tests."], "caution": "Some of these results are doubtful; see the notes after them.", "values": {"net_doping_per_cm3": [1e+18, 1e+19, 1e+20, 1e+21], "seebeck_coefficient_microvolt_per_K": {"300 K": [-572, -375, -189, -52], "600 K": [-664, -466, -272, -106], "900 K": [-708, -521, -325, -148]}, "seebeck_coefficient_with_scattering_by_density_of_states_microvolt_per_K": {"300 K": [-518, -322, -141, -39], "600 K": [-614, -417, -225, -68], "900 K": [-657, -469, -274, -100]}, "seebeck_coefficient_by_axis_microvolt_per_K": {"a": {"300 K": [-576, -379, -193, -55], "600 K": [-670, -472, -277, -108], "900 K": [-719, -526, -330, -151]}, "c": {"300 K": [-542, -345, -153, -10], "600 K": [-608, -410, -213, -42], "900 K": [-566, -450, -254, -75]}}, "conductivity_over_relaxation_time_1e18_per_ohm_m_s": {"300 K": [0.048, 0.48, 4.7, 40], "600 K": [0.044, 0.44, 4.3, 39], "900 K": [0.042, 0.41, 4.1, 38]}, "conductivity_over_relaxation_time_by_axis_1e18_per_ohm_m_s": {"a": {"300 K": [0.063, 0.63, 6.2, 58], "600 K": [0.06, 0.6, 6.0, 57], "900 K": [0.059, 0.58, 5.8, 55]}, "c": {"300 K": [0.017, 0.17, 1.5, 5.5], "600 K": [0.011, 0.11, 1.0, 5.0], "900 K": [0.0084, 0.079, 0.74, 4.4]}}, "undoped_seebeck_coefficient_microvolt_per_K": {"600 K": -230, "900 K": -158}, "undoped_seebeck_coefficient_with_scattering_by_density_of_states_microvolt_per_K": {"600 K": -258, "900 K": -139}, "undoped_seebeck_coefficient_by_axis_microvolt_per_K": {"a": {"600 K": -740, "900 K": -452}, "c": {"600 K": 859, "900 K": 639}}, "undoped_conductivity_over_relaxation_time_1e18_per_ohm_m_s": {"600 K": 5.7e-05, "900 K": 0.0064}, "undoped_conductivity_over_relaxation_time_by_axis_1e18_per_ohm_m_s": {"a": {"600 K": 5.8e-05, "900 K": 0.0071}, "c": {"600 K": 5.4e-05, "900 K": 0.0052}}, "undoped_carriers_of_each_sign_per_cm3": {"600 K": 760000000000000.0, "900 K": 9.1e+16}, "fermi_level_above_the_conduction_band_bottom_eV": {"300 K": [-0.11, -0.05, 0.03, 0.18], "600 K": [-0.27, -0.15, -0.02, 0.17], "900 K": [-0.46, -0.28, -0.09, 0.14]}, "conductivity_mass_in_electron_masses": {"300 K": [0.59, 0.59, 0.61, 0.7], "600 K": [0.64, 0.64, 0.65, 0.71], "900 K": [0.68, 0.68, 0.69, 0.74]}, "seebeck_mass_in_electron_masses": {"300 K": [1.8, 1.8, 1.9, 1.8], "600 K": [1.9, 1.9, 1.9, 1.9], "900 K": [1.9, 1.9, 1.9, 2.0]}, "highest_power_factor_over_relaxation_time_1e10_W_per_m_K2_s": {"300 K": 18, "600 K": 46, "900 K": 84}, "doping_at_that_power_factor_per_cm3": {"300 K": 2e+20, "600 K": 5e+20, "900 K": 1e+21}, "seebeck_coefficient_at_that_power_factor_microvolt_per_K": {"300 K": -136, "600 K": -143, "900 K": -148}, "gap_of_these_bands_eV": 1.31}, "structure": {"cell": {"a": 3.632, "c": 35.655}, "sites": [["Hf", "6c", 0, 0, 0.0824], ["S", "6c", 0, 0, 0.2106], ["S", "6c", 0, 0, 0.3755]], "relaxed_in": "r²SCAN+rVV10", "starting_structure": "a calculated one from the Alexandria database"}, "ground_state": {"method": "r²SCAN+rVV10", "program": "dft", "energy_above_hull_meV_per_atom": 0, "magnetic_order": "none"}, "notes_on_the_results": {"notes": ["The undoped crystal's own electrons and holes change the coefficient by 10 μV/K or more up to 10¹⁸ per cm³ at 900 K, and the second set's often at heavier doping and lower temperature too. Those values hang on the gap, and on giving electrons and holes the same relaxation time. r²SCAN usually makes a gap too narrow. HSE06 gives these bands a gap of 1.80 eV.", "The bands have a gap of 1.31 eV, against a gap of 1.31 eV without spin–orbit coupling.", "Within 0.3 eV of their bottom, the conduction bands have minima at the zone-boundary point k = (0.5, 0, 0.5) (3 valleys) and at the zone-boundary point k = (0, 0.5, 1) (3 valleys, 0.26 eV higher). Here k is in the reciprocal axes of the conventional cell. Valleys with a barrier of under 15 meV between them count as one. Where two bands cross, the interpolation can make the crossing look like a valley.", "The sums count the calculated bands' states within 1.2 eV of the band edges, with BoltzTraP2's limit on the Fermi function's argument (fd._FD_XMAX) set to 60. For the second set, our script finds the mean squared velocity at each energy in bins of 0.005 meV, on up to eight randomly shifted k-meshes.", "BoltzTraP2 interpolated the bands from 1,010 k-points that symmetry leaves distinct, and misses further points near the edges by about 1 meV. The crystal's lattice planes lie up to 11.9 Å apart, so each k-point near a band edge was put on a line of 16 across the zone, at right angles to those planes. As a check, the sums were repeated with lines of half as many, and with a Fourier series that is smoother from one line to the next, each time with other random shifts. That changes the given tables of Seebeck coefficients and conductivities by 1% or less, with a coefficient's size taken as at least 86 μV/K and at most 500.", "The undoped values hang on the gap, and the coefficient above all on the assumption that electrons and holes have the same relaxation time. At 600 and 900 K they hold only for a perfect crystal, since a real one's defects can outnumber so few carriers. At 300 K so few carriers cross the gap that they aren't given.", "The highest power factor is sought among the dopings of 10¹⁷ to 10²¹ per cm³ that give the coefficient the carriers' own sign, and leave the Fermi level within 0.5 eV of the gap. At 900 K it is still rising at one of those limits."]}, "run_times": {"this_property": ["r²SCAN single point, 2 runs (6 atoms): 6 s (100 k-points) and 9 s (338 k-points) on 4 vCPUs (AMD EPYC).", "r²SCAN single point with band energies, 3 runs (6 atoms, 100 k-points): from 6 s (bands at 39 k-points) to 9 s (bands at 61 k-points) on 4 vCPUs (AMD EPYC), summing to 22 s.", "r²SCAN+SOC single point with band energies, 3 runs (6 atoms, 100 k-points): from 10 s (bands at 42 k-points) to 16 s (bands at 111 k-points) on 16 vCPUs (AMD EPYC), summing to 40 s.", "r²SCAN+SOC single point with band energies, 4 runs (6 atoms, 100 k-points): from 72 s (bands at 191 k-points) to 5.7 min (bands at 190 k-points) on 4 vCPUs (Intel Xeon), summing to 10 min.", "BoltzTraP2, band interpolation and Boltzmann transport, 3 runs (6 atoms, 10 bands): from 17 s (514 irreducible k-points) to 34 s (1,010 irreducible k-points) on 4 vCPUs (AMD EPYC), summing to 77 s.", "BoltzTraP2, band interpolation and search for valleys (6 atoms, 10 bands, 254 irreducible k-points): 8 s on 4 vCPUs (AMD EPYC).", "Together these used 59 vCPU-minutes."]}}